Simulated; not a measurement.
{"formula": "AsSO5", "space_group": "P-1", "property": "refractive index and optical absorption", "method": {"name": "r²SCAN by independent particles, moved to HSE06's gap, without excitons, local fields, phonons or spin–orbit coupling", "program": "dft", "known_error": "In our tests on 54 crystals with direct gaps over 1.2 eV, it missed the refractive index measured below the gap by 3% on average, while Abbe numbers were about a quarter too high, and absorption near the edge was often only half the measured."}, "notes": ["The onsets share the error of HSE06's gap. In our tests on 150 semiconductors to which it gave 1 to 4 eV, HSE06 missed the measured gap by 0.3 eV on average, and was up to about 1 eV too narrow in ionic ones.", "Coordinates of k are in the reciprocal axes of the conventional cell.", "The remaining notes are on the crystal's structure and ground state.", "The gap in r²SCAN is typically 20 to 30% too narrow, by our tests."], "values": {"refractive_index_at_long_wavelengths": 1.97, "electronic_permittivity": 3.86, "refractive_index_at_589_nm": 2.05, "refractive_index_at_589_nm_by_polarisation": {"at 36° from a": 1.9, "at 15° from b": 1.96, "at 13° from c": 2.26}, "birefringence_at_long_wavelengths": 0.267, "birefringence_at_589_nm": 0.366, "abbe_number": 13, "onset_of_direct_absorption_at_1_per_μm_eV": 3.03, "onset_above_band_gap_eV": 0.0, "onset_of_direct_absorption_at_10_per_μm_eV": 3.43, "direct_absorption_at_589_nm_per_μm": 0, "efficiency_of_an_ideal_solar_cell_0.5_μm_thick_by_direct_absorption_percent": 4.2}, "structure": {"cell": {"a": 5.069, "b": 5.497, "c": 6.893, "alpha": 107.24, "beta": 105.12, "gamma": 99.22}, "sites": [["As", "1a", 0, 0, 0], ["As", "1b", 0, 0, 0.5], ["S", "2i", 0.342, 0.665, 0.2579], ["O", "2i", 0.0966, 0.942, 0.7317], ["O", "2i", 0.1154, 0.6791, 0.3611], ["O", "2i", 0.3164, 0.389, 0.1416], ["O", "2i", 0.3223, 0.8189, 0.1153], ["O", "2i", 0.3799, 0.227, 0.5622]], "relaxed_in": "r²SCAN", "starting_structure": "a calculated one from the Alexandria database"}, "ground_state": {"method": "r²SCAN", "program": "dft", "energy_above_hull_meV_per_atom": 99, "magnetic_order": "none"}, "notes_on_the_results": {"notes": ["Every transition is moved up by 0.85 eV, which makes the least direct gap 3.03 eV, as in HSE06. That is also its band gap.", "The transition across r²SCAN's least direct gap, at the zone-boundary point k = (0, 0.5, −0.5), is allowed: its Kane energy 2|p|²/m is 1.51 eV, as a mean over polarisations.", "Some polarisation reaches 1 per μm at 3.03 eV, and at 4.63 eV all of them do, a spread of 1.61 eV. The first polarisation lies at 25° from c and the last at 43° from b, 81° apart.", "Up to 10 eV, the mean ε₂, smoothed by 0.1 eV, has 5 peaks, of which the lowest in energy and the most prominent are 1.9 at 3.9 eV, 2.9 at 5.2 eV, 4.0 at 6.1 eV and 3.6 at 7.3 eV.", "Sunlight (AM1.5G) offers 1.7 mA/cm² above the band gap of 3.03 eV, of which a film 500 nm thick on a mirror, with no reflection at its front, absorbs 1.7. With only the radiative loss of a perfect absorber with that gap, a film's efficiency would be 4.2%."]}, "run_times": {"this_property": ["HSE06 single point with band energies (14 atoms, 60 k-points, bands at 4 k-points): 18 s on 16 vCPUs (AMD EPYC).", "r²SCAN single point with independent-particle optics (14 atoms, 112 k-points, 90 bands, k·p interpolation between the k-points): 40 s on 4 vCPUs (AMD EPYC).", "r²SCAN single point with independent-particle optics (14 atoms, 112 k-points, 1 k-point for the optics, 20 empty bands): 22 s on 4 vCPUs (AMD EPYC).", "Together these used 8.9 vCPU-minutes."]}}